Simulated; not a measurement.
{"formula": "HgCdS2", "space_group": "P3m1", "property": "second-order optical susceptibility", "method": {"name": "r²SCAN perturbation theory to third order, for the electrons at low frequency with the ions held, on the structure from r²SCAN+rVV10", "program": "The DFT code, with our own scripts for the figures over directions", "known_error": "The error of these figures isn't known, since our tests against measurement counted no such run."}, "notes": ["The response has local fields but no excitons, and keeps r²SCAN's own gap, which is about 0.6 eV on its k-mesh, though a mesh can miss the band edges.", "The values leave out spin–orbit coupling.", "The remaining notes are on the crystal's structure and ground state.", "Without spin–orbit coupling, a narrow gap in r²SCAN+rVV10 of a compound of Sb, Te, Hg or Tl can be too wide as well as too narrow."], "caution": "Some of these results are doubtful; see the notes after them.", "values": {"powder_d_pm_per_V": null, "largest_d_with_pump_and_harmonic_polarised_alike_pm_per_V": null}, "structure": {"cell": {"a": 4.159, "c": 6.765}, "sites": [["Hg", "1a", 0, 0, 0], ["Cd", "1b", "1/3", "2/3", 0.497], ["S", "1a", 0, 0, 0.378], ["S", "1b", "1/3", "2/3", 0.8727]], "relaxed_in": "r²SCAN+rVV10", "starting_structure": "a calculated one, made by putting other elements into a structure from the Materials Project or the Crystallography Open Database and relaxing it with the learned potential PET-OMat"}, "ground_state": {"method": "r²SCAN+rVV10", "program": "dft", "energy_above_hull_meV_per_atom": 25, "magnetic_order": "none"}, "notes_on_the_results": {"notes": ["This run failed a check, so its figures are only in these notes, as calculated, and aren't given as values. In r²SCAN+rVV10 the least direct gap is only 0.55 eV, under our limit of 0.7 eV, below which a response of third order depends strongly on the gap, and may not be converged.", "d = χ⁽²⁾/2 in pm/V, with x along a and z along c: d₃₃ = +41.3, d₂₂ = +32.1, d₃₁ = −7.40, and symmetry gives the rest.", "Kurtz and Perry's root mean square over orientations, as for a powder, is 27.9 pm/V. With the pump and its harmonic polarised alike, d reaches 41.3 pm/V, along c.", "The electrons' refractive index at low frequency is 2.715 for light polarised across c and 2.648 along it. Miller's ratio, the powder's d over the cube of the mean susceptibility of 6.25, is 0.114 pm/V. The run bounds its own numerical error at 0.34 pm/V in an entry of d."]}, "run_times": {"this_property": ["r²SCAN DFPT Raman tensors and χ⁽²⁾ with their ground state (4 atoms, 144 k-points, 600-point k-mesh for the density and further k-points of its own for the field's response): 83 s on 16 vCPUs (AMD EPYC)."]}}